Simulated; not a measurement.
{"material": "Cu₃Au(111) on BaWO₄(101) (scheelite structure)", "family": "metal films on oxides and halides", "design": {"metal": "Cu3Au(111)", "substrate": "BaWO4(101)"}, "interface": "Cu₃Au(111) on BaWO₄(101) (scheelite structure)", "metal_structure": "L1₂", "model": "A clean film on a clean face, at 0 K. It is strained to a common cell with at least six of its atoms to a layer, and never to a smaller one or a multiple of that, even where the two lattices match, so it usually meets the face at many different sites. The work of adhesion is the work to part them, or twice the metal's surface energy if that is less. The contact angle follows from it by the Young–Dupré equation.", "method": "r²SCAN+rVV10 with PAW at 450 eV, in the DFT code. The learned potential PET-MAD searched for the face's reconstruction and the film's placing, and DFT relaxed the lowest that it found, with the ceramic's lower half held and the film's outer layers rigid. There is no dipole correction. Each material's crystal and surface energy, and an insulator's band edges, were calculated once beforehand, and aren't among this design's timed runs.", "check_against_measurements": {"summary": "The work of adhesion was compared with published wetting, mostly read at second hand (Harding 1970, Ogino 1973, Li 1992, Gladkikh 2015, and others). Nearly all is of liquid drops, whose works were divided by 0.78, the median ratio of the liquids' measured tensions to the calculated surface energies. On 46 pairs, changes were 0.73 J/m² off, against 0.84 for predicting none, but changes of substrate alone were no better than predicting none, and Fe, Co and Ni on silica came out about 1 J/m² too low. So the least change is supported only for a change of metal. A single contact angle, fitted to all pairs, does better, at 0.60. Pairs that reacted in the laboratory were left out, though some are allowed here, such as Ti on MgO. The angle was not scored, and the height and the barrier are unchecked. Three pairs that were found later, on Y₂O₃ and BaTiO₃, were missed by 0.4 to 0.6 J/m², and leave those figures nearly as they are. Only 16 of the listed crystals were compared, so the rest are unchecked, as are films of Sb, Bi and compounds.", "properties": {"work of adhesion": {"bar": "missed, with an error in a change of 0.73 J/m² where at most 0.45 was allowed, and 73% of signs right where 80% were needed", "least_change_taken_as_resolved": "0.8 J/m²"}}, "failed": {"a work of adhesion's change between two substrates": "an error in a change of 0.68 J/m², against a bar of 0.45 and 0.60 for predicting no change"}}, "warnings": ["To fit the cell, the film is strained by over 7% in one direction, far more than a thick film would hold. The work to part is that strained film's, while the metal's surface energy, which sets the contact angle and caps the work of adhesion, is the unstrained one.", "There is no Hubbard U, and no spin unless the metal is a magnet, so electrons that pass to the oxide's cations are poorly described.", "The film is perfectly ordered, and none of its elements is let gather at a face. Its contact angle is only formal."], "work_of_adhesion_J_per_m2": 0.49, "work_to_part_J_per_m2": 0.49, "work_to_part_before_sides_relax_J_per_m2": 0.68, "work_to_part_by_PET_MAD_J_per_m2": 0.24, "given_back_as_sides_relax_J_per_m2": {"film": 0.14, "ceramic": 0.04}, "contact_angle_degrees": 134, "metal_surface_energy_J_per_m2": 1.63, "ceramic_surface_energy_mean_of_both_faces_J_per_m2": 0.69, "first_layer_above_highest_ceramic_atom_angstrom": 2.54, "first_layer_to_nearest_ceramic_atom": {"Au–Ba": {"least_angstrom": 3.45, "mean_angstrom": 3.75, "film_atoms": 5, "film_atoms_near_the_least": 3, "near_means_within_angstrom": 0.35}, "Au–O": {"least_angstrom": 2.95, "mean_angstrom": 3.33, "film_atoms": 5, "film_atoms_near_the_least": 2, "near_means_within_angstrom": 0.35}, "Au–W": {"least_angstrom": 3.41, "mean_angstrom": 4.43, "film_atoms": 5, "film_atoms_near_the_least": 1, "near_means_within_angstrom": 0.35}, "Cu–Ba": {"least_angstrom": 3.27, "mean_angstrom": 3.86, "film_atoms": 15, "film_atoms_near_the_least": 5, "near_means_within_angstrom": 0.35}, "Cu–O": {"least_angstrom": 1.99, "mean_angstrom": 3.38, "film_atoms": 15, "film_atoms_near_the_least": 2, "near_means_within_angstrom": 0.35}, "Cu–W": {"least_angstrom": 3.39, "mean_angstrom": 4.6, "film_atoms": 15, "film_atoms_near_the_least": 2, "near_means_within_angstrom": 0.35}}, "in_the_top_angstrom_of_a_cell_of_the_bare_face": "3 O and 1 Ba", "area_angstrom2": 115.9, "film_principal_strains": [0.0685, -0.0925], "angle_as_laid_between_film_shortest_in_plane_bond_and_face_shortest_repeat_degrees": 0.0, "k_mesh": [5, 2, 1], "electron_barrier_with_HSE06_edges_eV": 3.32, "ceramic_HSE06_gap_on_its_mesh_eV": 6.33, "barrier_range_over_the_middle_atoms_eV": 0.44, "barrier_definition": "The bulk's HSE06 conduction edge, lined up on the electrostatic potential at the slab's middle atoms, less the slab's r²SCAN+rVV10 Fermi level. The range is the span of those atoms' line-ups. That span is between single sites of a thin, relaxed slab, and isn't the mean's error. In 173 test designs the innermost atoms alone moved the mean by at most about 0.25 eV.", "bulk_HSE06_and_r2SCAN_edges_seconds_on_16_CPUs": 168, "crystals": ["BaWO₄ is indexed in I41/a, with a = 5.615 Å, c = 12.570 Å, as DFT relaxed it. It started from the Materials Project's entry mp-19048, which PET-MAD relaxed first.", "Cu₃Au is indexed in Pm-3m, with a = 3.716 Å, as DFT relaxed it. It started from the Crystallography Open Database's entry 9013496, which PET-MAD relaxed first."], "structure_relaxed_by_PET_MAD": {"cell_angstrom": [[2.12, 5.199, 0.0], [-20.182, 5.199, 0.0], [0.0, 0.0, 29.137]], "elements": ["Ba", "Ba", "Ba", "O", "O", "O", "O", "O", "O", "O", "O", "O", "W", "W", "W", "O", "O", "O", "O", "O", "O", "W", "W", "W", "O", "O", "O", "O", "O", "O", "O", "O", "O", "Ba", "Ba", "Ba", "Ba", "Ba", "Ba", "O", "O", "O", "O", "O", "O", "O", "O", "O", "W", "W", "W", "O", "O", "O", "O", "O", "O", "W", "W", "W", "O", "O", "O", "O", "O", "O", "O", "O", "O", "Ba", "Ba", "Ba", "Cu", "Cu", "Cu", "Cu", "Cu", "Cu", "Cu", "Cu", "Cu", "Cu", "Cu", "Cu", "Cu", "Cu", "Cu", "Au", "Au", "Au", "Au", "Au", "Cu", "Cu", "Cu", "Cu", "Cu", "Cu", "Cu", "Cu", "Cu", "Cu", "Cu", "Cu", "Cu", "Cu", "Cu", "Au", "Au", "Au", "Au", "Au", "Cu", "Cu", "Cu", "Cu", "Cu", "Cu", "Cu", "Cu", "Cu", "Cu", "Cu", "Cu", "Cu", "Cu", "Cu", "Au", "Au", "Au", "Au", "Au", "Cu", "Cu", "Cu", "Cu", "Cu", "Cu", "Cu", "Cu", "Cu", "Cu", "Cu", "Cu", "Cu", "Cu", "Cu", "Au", "Au", "Au", "Au", "Au"], "positions_angstrom": [[-4.735, 4.893, 5.621], [-12.169, 4.893, 5.621], [-17.483, 10.092, 5.621], [0.157, 4.12, 5.5], [-7.277, 4.12, 5.5], [-14.711, 4.12, 5.5], [-2.626, 3.437, 5.849], [-10.06, 3.437, 5.849], [-15.374, 8.636, 5.849], [-4.798, 1.242, 6.377], [-10.112, 6.441, 6.377], [-17.546, 6.441, 6.377], [-1.026, 3.404, 6.611], [-8.46, 3.404, 6.611], [-13.774, 8.603, 6.611], [-0.538, 1.693, 6.879], [-5.852, 6.892, 6.879], [-13.286, 6.892, 6.879], [-5.365, 3.645, 7.792], [-12.799, 3.645, 7.792], [-18.113, 8.844, 7.792], [-4.781, 1.962, 7.989], [-10.095, 7.161, 7.989], [-17.529, 7.161, 7.989], [-1.059, 4.262, 8.184], [-8.493, 4.262, 8.184], [-15.927, 4.262, 8.184], [-3.159, 2.045, 8.727], [-8.473, 7.244, 8.727], [-15.907, 7.244, 8.727], [-3.73, 6.19, 9.04], [-11.164, 6.19, 9.04], [-18.598, 6.19, 9.04], [-1.073, 0.438, 9.259], [-6.387, 5.637, 9.259], [-13.821, 5.637, 9.259], [-2.63, 4.084, 10.459], [-10.03, 4.083, 10.496], [-15.317, 9.368, 10.545], [-5.271, 3.615, 10.802], [-12.723, 3.656, 10.82], [-17.958, 8.846, 10.822], [-0.48, 2.52, 10.987], [-7.925, 2.444, 11.016], [-13.271, 7.732, 11.028], [-0.54, 5.437, 11.614], [-7.977, 5.463, 11.627], [-15.368, 5.545, 12.153], [1.109, 2.641, 11.794], [-6.321, 2.554, 11.786], [-11.655, 7.788, 11.794], [-3.54, 6.096, 12.009], [-11.086, 6.103, 11.953], [-18.42, 6.191, 12.038], [-3.34, 2.724, 12.891], [-10.691, 2.815, 12.89], [-15.733, 8.235, 13.078], [-2.772, 1.062, 13.186], [-8.081, 6.315, 13.199], [-15.46, 6.555, 13.603], [1.034, 3.365, 13.401], [-6.42, 3.24, 13.403], [-11.722, 8.411, 13.441], [-1.155, 1.204, 13.87], [-6.512, 6.308, 14.012], [-13.98, 6.471, 14.614], [-1.694, 5.372, 14.383], [-9.265, 5.562, 14.29], [-16.787, 6.098, 14.735], [-4.426, 4.824, 14.137], [-11.815, 4.843, 14.154], [-17.119, 10.163, 14.217], [-6.67, 8.365, 17.206], [-24.009, 9.361, 17.344], [-14.441, 11.498, 16.789], [-11.594, 7.34, 17.236], [-19.198, 10.544, 17.002], [-9.115, 7.978, 17.269], [-24.351, 14.194, 17.245], [-16.788, 11.089, 17.417], [-14.025, 6.906, 16.798], [-21.648, 10.084, 16.307], [-7.614, 5.986, 17.175], [-22.837, 12.223, 17.295], [-15.345, 9.072, 17.184], [-10.43, 10.171, 17.36], [-20.204, 7.976, 16.9], [-10.066, 5.345, 17.096], [-25.3, 11.574, 17.117], [-17.796, 8.487, 17.193], [-12.87, 9.502, 17.057], [-20.512, 12.679, 16.291], [-9.255, 6.528, 19.326], [-24.483, 12.759, 19.324], [-17.063, 9.674, 19.422], [-12.072, 10.728, 19.26], [-21.836, 8.749, 18.459], [-11.692, 6.021, 19.424], [-6.776, 7.032, 19.365], [-19.53, 9.211, 19.287], [-14.575, 10.239, 19.232], [-21.947, 13.227, 19.472], [-8.223, 9.131, 19.318], [-25.571, 10.132, 19.32], [-18.146, 7.131, 19.421], [-13.214, 8.053, 19.21], [-20.877, 11.201, 18.529], [-10.723, 8.596, 19.367], [-7.868, 4.438, 19.309], [-18.54, 11.836, 19.313], [-15.672, 7.529, 19.206], [-23.115, 10.658, 19.422], [-9.742, 9.753, 21.492], [-27.159, 10.792, 21.492], [-19.511, 7.673, 21.492], [-14.626, 8.713, 21.492], [-22.275, 11.832, 21.492], [-9.42, 5.074, 21.492], [-24.717, 11.312, 21.492], [-17.068, 8.193, 21.492], [-12.184, 9.233, 21.492], [-19.832, 12.352, 21.492], [-10.802, 7.153, 21.492], [-26.099, 13.392, 21.492], [-18.45, 10.272, 21.492], [-13.566, 11.312, 21.492], [-23.335, 9.233, 21.492], [-8.36, 7.673, 21.492], [-23.657, 13.912, 21.492], [-16.008, 10.792, 21.492], [-13.244, 6.633, 21.492], [-20.893, 9.753, 21.492], [-7.192, 8.713, 23.638], [-24.61, 9.753, 23.638], [-14.841, 11.832, 23.638], [-12.077, 7.673, 23.638], [-19.725, 10.792, 23.638], [-9.634, 8.193, 23.638], [-24.932, 14.432, 23.638], [-17.283, 11.312, 23.638], [-14.519, 7.153, 23.638], [-22.168, 10.272, 23.638], [-8.252, 6.113, 23.638], [-23.55, 12.352, 23.638], [-15.901, 9.233, 23.638], [-11.016, 10.272, 23.638], [-20.785, 8.193, 23.638], [-10.694, 5.593, 23.638], [-25.992, 11.832, 23.638], [-18.343, 8.713, 23.638], [-13.459, 9.753, 23.638], [-21.107, 12.872, 23.638]]}, "structure_relaxed_by_DFT": {"cell_angstrom": [[2.12, 5.199, 0.0], [-20.182, 5.199, 0.0], [0.0, 0.0, 29.137]], "elements": ["Ba", "Ba", "Ba", "O", "O", "O", "O", "O", "O", "O", "O", "O", "W", "W", "W", "O", "O", "O", "O", "O", "O", "W", "W", "W", "O", "O", "O", "O", "O", "O", "O", "O", "O", "Ba", "Ba", "Ba", "Ba", "Ba", "Ba", "O", "O", "O", "O", "O", "O", "O", "O", "O", "W", "W", "W", "O", "O", "O", "O", "O", "O", "W", "W", "W", "O", "O", "O", "O", "O", "O", "O", "O", "O", "Ba", "Ba", "Ba", "Cu", "Cu", "Cu", "Cu", "Cu", "Cu", "Cu", "Cu", "Cu", "Cu", "Cu", "Cu", "Cu", "Cu", "Cu", "Au", "Au", "Au", "Au", "Au", "Cu", "Cu", "Cu", "Cu", "Cu", "Cu", "Cu", "Cu", "Cu", "Cu", "Cu", "Cu", "Cu", "Cu", "Cu", "Au", "Au", "Au", "Au", "Au", "Cu", "Cu", "Cu", "Cu", "Cu", "Cu", "Cu", "Cu", "Cu", "Cu", "Cu", "Cu", "Cu", "Cu", "Cu", "Au", "Au", "Au", "Au", "Au", "Cu", "Cu", "Cu", "Cu", "Cu", "Cu", "Cu", "Cu", "Cu", "Cu", "Cu", "Cu", "Cu", "Cu", "Cu", "Au", "Au", "Au", "Au", "Au"], "positions_angstrom": [[-4.735, 4.893, 5.621], [-12.169, 4.893, 5.621], [-17.483, 10.092, 5.621], [0.157, 4.12, 5.5], [-7.277, 4.12, 5.5], [-14.711, 4.12, 5.5], [-2.626, 3.437, 5.849], [-10.06, 3.437, 5.849], [-15.374, 8.636, 5.849], [-4.798, 1.242, 6.377], [-10.112, 6.441, 6.377], [-17.546, 6.441, 6.377], [-1.026, 3.404, 6.611], [-8.46, 3.404, 6.611], [-13.774, 8.603, 6.611], [-0.538, 1.693, 6.879], [-5.852, 6.892, 6.879], [-13.286, 6.892, 6.879], [-5.365, 3.645, 7.792], [-12.799, 3.645, 7.792], [-18.113, 8.844, 7.792], [-4.781, 1.962, 7.989], [-10.095, 7.161, 7.989], [-17.529, 7.161, 7.989], [-1.059, 4.262, 8.184], [-8.493, 4.262, 8.184], [-15.927, 4.262, 8.184], [-3.159, 2.045, 8.727], [-8.473, 7.244, 8.727], [-15.907, 7.244, 8.727], [-3.73, 6.19, 9.04], [-11.164, 6.19, 9.04], [-18.598, 6.19, 9.04], [-1.073, 0.438, 9.259], [-6.387, 5.637, 9.259], [-13.821, 5.637, 9.259], [-2.617, 4.076, 10.457], [-10.032, 4.09, 10.47], [-15.337, 9.336, 10.453], [-5.259, 3.604, 10.8], [-12.714, 3.623, 10.773], [-18.006, 8.853, 10.796], [-0.504, 2.478, 11.01], [-7.928, 2.438, 11.014], [-13.274, 7.698, 11.011], [-0.51, 5.392, 11.598], [-7.942, 5.416, 11.568], [-15.41, 5.492, 11.69], [1.1, 2.628, 11.789], [-6.322, 2.553, 11.784], [-11.658, 7.792, 11.775], [-3.52, 6.101, 11.991], [-11.023, 6.129, 11.955], [-18.382, 6.192, 12.0], [-3.257, 2.692, 12.879], [-10.63, 2.786, 12.825], [-15.807, 8.131, 12.855], [-2.7, 1.025, 13.171], [-8.011, 6.289, 13.133], [-15.395, 6.427, 13.206], [1.031, 3.344, 13.399], [-6.408, 3.246, 13.399], [-11.713, 8.496, 13.389], [-1.074, 1.133, 13.839], [-6.415, 6.299, 13.893], [-13.795, 6.385, 13.924], [-1.656, 5.363, 14.362], [-9.166, 5.54, 14.256], [-16.569, 5.84, 14.466], [-4.369, 4.778, 14.091], [-11.735, 4.792, 14.091], [-17.025, 10.062, 14.116], [-6.667, 8.378, 17.1], [-23.988, 9.367, 17.272], [-14.386, 11.479, 16.408], [-11.611, 7.366, 17.144], [-19.113, 10.505, 16.974], [-9.11, 7.989, 17.195], [-24.334, 14.195, 17.156], [-16.692, 11.126, 17.323], [-14.05, 6.937, 17.099], [-21.586, 10.082, 16.274], [-7.616, 6.001, 17.088], [-22.824, 12.223, 17.217], [-15.319, 9.112, 17.099], [-10.436, 10.187, 17.253], [-20.149, 8.008, 16.858], [-10.071, 5.37, 17.061], [-25.297, 11.575, 17.069], [-17.714, 8.411, 17.115], [-12.864, 9.549, 17.044], [-20.453, 12.66, 16.338], [-9.218, 6.537, 19.249], [-24.462, 12.779, 19.244], [-17.013, 9.688, 19.308], [-12.051, 10.712, 19.255], [-21.776, 8.762, 18.463], [-11.662, 6.025, 19.306], [-6.74, 7.028, 19.258], [-19.45, 9.19, 19.203], [-14.54, 10.257, 19.15], [-21.917, 13.219, 19.37], [-8.19, 9.123, 19.244], [-25.555, 10.115, 19.243], [-18.1, 7.13, 19.354], [-13.166, 8.104, 19.222], [-20.825, 11.158, 18.513], [-10.676, 8.598, 19.265], [-7.85, 4.442, 19.207], [-18.478, 11.824, 19.227], [-15.635, 7.552, 19.147], [-23.109, 10.674, 19.329], [-9.668, 9.737, 21.39], [-27.086, 10.776, 21.39], [-19.437, 7.657, 21.39], [-14.552, 8.697, 21.39], [-22.201, 11.816, 21.39], [-9.346, 5.058, 21.39], [-24.643, 11.296, 21.39], [-16.995, 8.177, 21.39], [-12.11, 9.217, 21.39], [-19.759, 12.336, 21.39], [-10.728, 7.137, 21.39], [-26.026, 13.376, 21.39], [-18.377, 10.256, 21.39], [-13.492, 11.296, 21.39], [-23.261, 9.217, 21.39], [-8.286, 7.657, 21.39], [-23.583, 13.896, 21.39], [-15.935, 10.776, 21.39], [-13.17, 6.617, 21.39], [-20.819, 9.737, 21.39], [-7.118, 8.697, 23.536], [-24.536, 9.737, 23.536], [-14.767, 11.816, 23.536], [-12.003, 7.657, 23.536], [-19.652, 10.776, 23.536], [-9.561, 8.177, 23.536], [-24.858, 14.416, 23.536], [-17.209, 11.296, 23.536], [-14.445, 7.137, 23.536], [-22.094, 10.256, 23.536], [-8.179, 6.097, 23.536], [-23.476, 12.336, 23.536], [-15.827, 9.217, 23.536], [-10.943, 10.256, 23.536], [-20.712, 8.177, 23.536], [-10.621, 5.577, 23.536], [-25.918, 11.816, 23.536], [-18.27, 8.697, 23.536], [-13.385, 9.737, 23.536], [-21.034, 12.856, 23.536]]}, "run_times": ["search of a film's placings with PET-MAD (152 atoms): 302 s on 16 vCPUs (AMD EPYC).", "r²SCAN+rVV10 relaxation of a slab, 5 runs (72 to 152 atoms): 129 to 3,438 s each on 16 vCPUs (AMD EPYC, Intel Xeon).", "r²SCAN+rVV10 levels of a slab (152 atoms): 312 s on 16 vCPUs (AMD EPYC)."]}